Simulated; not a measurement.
{"film": "amorphous In–Ga–Zn oxide (In:Ga:Zn = 5:1:6)", "defect": "one added H", "method": "Plane-wave PAW DFT in VASP 6.6.1, with the potentials In_d, Ga_d_GW, Zn, O and H, at 450 eV, in a periodic amorphous cell of about 72 metal atoms, made self-consistent at the one k-point (¼, ¼, ¼). Each run begins with a rough one in PBEsol, which in a charged cell gives a BRMIX warning, as it starts from neutral atoms. Every run is a single point at a structure that r²SCAN relaxed in our DFT code, in a cell that a learned potential had quenched. A defect's structure is a minimum from a search about one site. It needn't be the lowest there, nor its charge the stable one. The cell has one defect for about 100 O, and a uniform background cancels any charge. Its O are matched to the perfect film's by the least movement, which also names any vacant site, and a distance from the defect is from the nearest of that site and its H. r²SCAN and LAK are meta-GGAs, and HSE06 is a screened hybrid. A shift is a core electron's binding energy, as XPS sees it, less its element's mean in the perfect cell. An initial-state shift has no hole, and is that of the depth of r²SCAN's 1s level, for the metals too. A shift with the hole comes from the cost in total energy of taking an electron from one atom's O 1s, In 3d, Ga 2p or Zn 2p shell and out of the cell, while the valence electrons relax, without spin, and the atoms and the other core electrons are held. That cost less the 1s level's depth is set against its mean over eight O, or two atoms of that metal, drawn at random from the perfect cell, and the difference is added to the initial-state shift. A defect's cell is aligned with the perfect one on the levels of the half of the atoms that lie furthest from the defect. The atoms described are any hydroxyl's O, the nearest metal to any H on metal and, where electrons are trapped, the nearby metal or pair of metals whose spheres gain most s electrons in r²SCAN. Beside an H, those must also match the metals that hold the electrons in our DFT code. If that leaves no O or no metal, the most changed one is added, which is that within 4 Å whose 1s level the defect moves most, up or down. In, Ga and Zn count as bonded to O within 2.65, 2.35 and 2.5 Å, and to H within 2.45, 2.2 and 2.25, and H to O within 1.3.", "film's_making": "The film is modelled by 7 cubic, periodic and stoichiometric cells of 162 atoms, with no surface and no hydrogen of their own. A learned potential cooled each from a melt, at 10 K/ps from 1,900 to 700 K, at no pressure. 1 more of this film's cells was dropped for beginning to crystallise. r²SCAN relaxed the cells to zero pressure, though a cube keeps a shear stress of about 1 GPa, and aged them: it put a vacancy (neutral, and +2) or a proton at each O, or a hydride beside each metal atom, relaxed, undid that and relaxed again, and kept any form that was over 0.04 eV lower with no O–O or metal–metal bond. A wider search can still find lower ones. A sputtered or ALD film isn't made so, and its structure may differ.", "known_errors": "An initial-state shift can have the wrong sign beside a defect: in our first 450 or so defects, r²SCAN's hole added 0.4 to 1.0 eV at a hydroxyl, and took 0.3 to 1.0 eV from a metal with trapped electrons, 0.2 ± 0.1 from a hydride's metal and 0.1 ± 0.2 from an O beside a vacancy. Beside a charged defect that was alone, with no free carriers, the shifts would be roughly 0.2 eV higher for each positive charge and lower for each negative one, which can be 100% of them, and that isn't added. The few drawn atoms leave the zero of the shifts with a hole unsure by about 0.04 eV, or 8% of a shift of 0.5 eV. In five defects' cells, a cutoff of 600 eV or four k-points moved r²SCAN's shifts by at most 0.01 eV, or 2% of their mean size. Between gases, such shifts were within about 5% of those of PySCF with all electrons, though each metal had only two or three gases. No larger cell was tried, and no second code has repeated a film.", "lab_check": "Against hydroxyls' measured O 1s shifts in eight crystalline hydroxides and oxyhydroxides, r²SCAN's were 14% (0.16 eV) off on average, mostly too small, which passes our bar of 25%. LAK's and HSE06's were 12% off. In amorphous InGaZnO₄, ZnGa₂O₄ and ZnAl₂O₄, seven separations of O 1s from a metal's line, less the same in that metal's own oxide, were 92% (0.23 eV) off in r²SCAN, which misses that bar, though the sources themselves scatter by 0.1 to 0.3 eV. The shifts of metal–metal bonds in GaSe and InSe had the right sign and were 33% too small, but are too few for a test. No shift at a vacancy or a hydride was checked.", "series": "XPS shifts: added H atoms in amorphous In–Ga–Zn oxide (In:Ga:Zn = 5:1:6)", "cell": {"name": "cell 5, site 76", "atoms_with_no_defect": "In30 Ga6 Zn36 O90", "side_Å": 12.78, "film's_density_g/cm³": 6.14}, "charge": "−1", "hydrogen_is": "a hydroxyl", "atoms_within_4_Å_of_the_defect_or_described_below,_by_their_numbers_in_this_cell,_xyz_in_Å": "H 162: 0.00 0.00 0.00; O 96: -0.38 0.88 0.19; O 95: 0.31 -1.70 0.34; Zn 51: 0.24 -1.53 -1.67; Zn 67: -1.36 0.48 1.86; Zn 44: 1.26 1.62 1.36; O 100: 2.53 0.33 0.72; In 9: -0.36 2.64 -1.07; Zn 59: 2.68 0.01 -1.17; Ga 30: -1.24 -2.44 1.10; O 124: 0.18 1.11 2.86; O 76: -1.44 -1.07 -2.54; In 3: 2.27 -1.81 1.24; O 99: 1.65 -0.53 -2.72; O 140: -2.02 -1.33 2.36; O 157: -3.17 0.88 1.18; O 141: 1.58 3.18 0.27; O 74: -2.38 2.10 -1.83; O 116: -2.25 -2.91 -0.36; O 94: 3.10 -2.04 -0.69; Zn 65: -1.97 0.68 -3.18; Zn 54: -3.03 -1.72 -1.64; In 20: 1.17 1.72 -3.35; Zn 50: -3.72 1.23 -0.65", "about_this_form": ["In r²SCAN this form's highest filled level lies over the conduction edge or within 0.3 eV of it, so in a larger cell the band may take its electrons.", "Its H is bonded as at charge +1, and metals nearby trap the two further electrons. Except in Ga-rich films with no In, such forms nearly always lie over their site's form at +1 in HSE06, even with the Fermi level at the conduction edge.", "The film doesn't go back once this defect is undone, so its changes include a lasting rearrangement."], "atoms": [{"line": "O 1s of atom 96", "is": "a hydroxyl's O", "neighbours_(and_how_many_O_each_metal_has)": "Zn at 1.98 Å (4 O), Zn at 2.15 Å (4 O), In at 2.16 Å (5 O); H at 0.979 Å", "from_the_defect_Å": 0.98, "in_the_perfect_film": "In at 2.09 Å (5 O), Zn at 2.15 Å (4 O), Zn at 2.16 Å (5 O), In at 2.26 Å (6 O)", "moved_from_there_Å": 1.96, "initial-state_shift_in_r²SCAN_eV": 0.51, "of_which_the_change_from_the_perfect_film_eV": 0.24, "shift_with_the_hole_eV": {"r²SCAN": 1.2, "LAK": 1.32, "HSE06": 1.19}}, {"line": "In 3d of atom 20", "is": "a metal with a share of the trapped electrons", "neighbours": "O at 2.07, 2.16, 2.24 and 2.38 Å; nearest metal In at 2.90 Å", "from_the_defect_Å": 3.94, "in_the_perfect_film": "O at 2.07, 2.16, 2.16, 2.26, 2.28 and 2.32 Å; nearest metal Zn at 2.90 Å", "moved_from_there_Å": 0.36, "s_electrons_gained_in_r²SCAN": 0.15, "initial-state_shift_in_r²SCAN_eV": -0.14, "of_which_the_change_from_the_perfect_film_eV": -0.04, "shift_with_the_hole_eV": {"r²SCAN": -0.74, "LAK": -0.79, "HSE06": -0.8}}, {"line": "In 3d of atom 9", "is": "a metal with a share of the trapped electrons", "neighbours": "O at 2.11, 2.16, 2.22, 2.34 and 2.42 Å; nearest metal In at 2.90 Å", "from_the_defect_Å": 2.87, "in_the_perfect_film": "O at 2.07, 2.09, 2.15, 2.20 and 2.29 Å; nearest metal In at 3.05 Å", "moved_from_there_Å": 0.28, "s_electrons_gained_in_r²SCAN": 0.04, "initial-state_shift_in_r²SCAN_eV": 0.1, "of_which_the_change_from_the_perfect_film_eV": -0.32, "shift_with_the_hole_eV": {"r²SCAN": -0.42, "LAK": -0.46, "HSE06": -0.47}}], "other_atoms_within_4_Å": {"columns": "the atom (and its neighbours), its distance from the defect in Å, its initial-state shift in r²SCAN, and the change in that from the perfect film, in eV", "rows": ["O 95 (InGaZn, was InGaZn2) 1.76 0.54 -0.35", "Zn 51 (4 O) 2.27 0.13 -0.29", "Zn 67 (4 O) 2.35 0.33 -0.57", "Zn 44 (4 O, was 3 O) 2.46 0.07 -0.77", "O 100 (InZn3) 2.65 0.03 -0.10", "Zn 59 (4 O, was 5 O) 2.93 0.34 0.27", "Ga 30 (4 O) 2.95 0.24 -0.15", "O 124 (Zn4) 3.08 0.13 -0.52", "O 76 (Zn4) 3.11 0.20 0.10", "In 3 (5 O) 3.16 0.20 -0.11", "O 99 (In2Zn2, was In3Zn) 3.22 -0.10 0.28", "O 140 (InGaZn2) 3.38 0.40 -0.09", "O 157 (InZn3) 3.50 0.19 -0.23", "O 141 (InZn3) 3.56 0.10 -0.43", "O 74 (In2Zn2) 3.67 -0.01 -0.17", "O 116 (InGaZn) 3.70 0.33 -0.11", "O 94 (In2Zn2) 3.77 0.26 0.18", "Zn 65 (4 O) 3.80 -0.20 -0.03", "Zn 54 (4 O) 3.85 0.02 -0.04", "Zn 50 (4 O) 3.97 0.01 -0.19"]}, "initial-state_shifts_in_r²SCAN_of_the_cell's_89_O_other_than_a_hydroxyl's": {"mean_change_from_the_perfect_film_of_the_11_within_4_Å_eV": -0.13, "greatest_eV": {"here": 0.96, "at_the_same_sites_in_the_perfect_film": 0.97}, "number_over_+0.8_eV": {"here": 1, "at_the_same_sites_in_the_perfect_film": 3}}, "rough_addition_to_the_shifts_beside_the_defect_if_it_were_alone,_with_no_background_or_free_carriers,_as_a_point_charge_in_the_film's_calculated_static_permittivity_eV": -0.2, "mean_seconds_for_one_hole_on_16_vCPUs,_with_the_last_two_starting_from_r²SCAN's_orbitals": {"the start in PBEsol": 206, "r²SCAN": 328, "LAK": 462, "HSE06": 2391}, "run_times": ["r²SCAN ground state, with core levels and field gradients, in VASP, 2 runs (162 to 163 atoms): 504 to 611 s each on 16 vCPUs (AMD EPYC, Intel Xeon).", "single points with a core hole in r²SCAN, then LAK, then HSE06, in VASP, 3 runs (163 atoms): 2,988 to 4,124 s each on 16 vCPUs (AMD EPYC, Intel Xeon).", "LAK ground state, with core levels and field gradients, in VASP (163 atoms): 588 s on 16 vCPUs (AMD EPYC).", "HSE06 ground state, with core levels and field gradients, in VASP (163 atoms): 3,052 s on 16 vCPUs (AMD EPYC)."]}